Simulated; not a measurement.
{"formula": "AgPtO3", "space_group": "R-3", "property": "optical response and colour of a metal", "method": {"name": "r²SCAN", "program": "dft", "known_error": "In our tests on 21 metals, its reflectance near 633 nm missed the measured one by 4 percentage points in the median, but by 19 to 28 in copper, TiN and AuAl₂, and in an earlier test by 38 in VN."}, "notes": ["The spectrum is that of independent particles, without local fields or spin–orbit coupling. The free electrons' damping isn't calculated, but taken as 0.1 eV. The transitions between bands are smeared by 0.1 eV, and their lifetimes, which would smooth peaks and dips, are left out.", "A reflectance is a flat surface's at normal incidence, and the colour is that of its mirror reflection in daylight. They and ε are means over polarisations. The film is free-standing and has that mean ε, and the sunlight is AM1.5G. The sphere is far smaller than the wavelength, and a value for a range is a mean over photon energy. The dip is the lowest clear local minimum from 390 to 750 nm, and its place is only rough.", "r²SCAN puts the filled d bands of Ag too high, so any transitions from them begin too low, in a true metal by some tenths of an eV.", "The lowest plasmon is taken as the first energy at which ε₁ rises through zero with an ε₂ under 2, or under 5 if that zero is sharp."], "caution": "The crystal's structure or ground state is in some doubt; see the notes after the results.", "values": {"unscreened_plasma_energy_of_free_electrons_eV": 1.76, "least_unscreened_plasma_energy_over_polarisations_eV": 1.36, "polarisation_of_plasmon_and_onset": "across c", "lowest_plasmon_eV": null, "interband_onset_eV": null, "reflectance_percent": {"450 nm": 29, "550 nm": 20, "633 nm": 14, "650 nm": 14}, "permittivity_at_633_nm": {"ε1": 3.7, "ε2": 2.2}, "dip_in_reflectance": {"wavelength_nm": 640, "reflectance_percent": 14}, "interband_ε2": {"0.5 eV": 24, "0.75 eV": 21, "1 eV": 9.2, "1.25 eV": 6.4, "1.5 eV": 4.0, "2 eV": 2.0, "3 eV": 5.9, "5 eV": 4.7}, "colour_CIELAB": {"L*": 51, "a*": -4, "b*": -15, "C*": 16}, "sunlight_absorbed_by_an_opaque_piece_percent": 67, "daylight_through_a_10_nm_film_percent": 74, "width_of_hyperbolic_range_eV": 0.0, "absorption_of_a_small_sphere_in_water_um2_per_um3": {"400 to 700 nm": 9.3, "700 to 1350 nm": 17}, "mean_interband_ε2_from_800_to_2500_nm": 12}, "structure": {"cell": {"a": 5.294, "c": 15.619}, "sites": [["Ag", "6c", 0, 0, 0.1365], ["Pt", "6c", 0, 0, 0.3364], ["O", "18f", 0.0091, 0.3793, 0.9296]], "relaxed_in": "r²SCAN", "starting_structure": "a calculated one, made by putting other elements into a structure from the Materials Project or the Crystallography Open Database and relaxing it with the learned potential PET-OMat"}, "ground_state": {"method": "r²SCAN", "program": "dft", "energy_above_hull_meV_per_atom": 64, "magnetic_order": "none"}, "notes_on_the_results": {"notes": ["The free electrons' plasma energy is 1.76 eV (1.9 across c and 1.4 along c). The plasmon is given for light polarised across c, where the crystal conducts best. That polarisation's ε₁ first rises through zero at 1.39 eV, but with an ε₂ of 3.6 that is too damped to count as a plasmon. With such a loss a zero counts only if its width is under a fifth of its energy, and this one's width is 0.48 eV. That polarisation has no plasmon up to 24 eV. By axis, the lowest plasmons are: none under 8 eV (a zero at 1.39 eV is too damped) across c and 7.56 eV (a zero at 0.36 eV is too damped) along c.", "Up to 8 eV, the mean ε₂ of the transitions between bands has local peaks of 8.9 at 3.7 eV and 5.5 at 6.7 eV. For light polarised across c, the ε₂ of the transitions between bands is already over 1 at 0.3 eV, the lowest energy that is looked at, so no onset is given.", "At 633 nm, depending on the polarisation, it reflects 15% across c and 12% along c, a contrast of 3 points.", "Between 0.5 and 5 eV, a small sphere of it in water absorbs with its most prominent peak at 1.32 eV, where its cross-section for each volume is 23 μm² per μm³ and ε is −1.1 + 4.2i for the polarisation that absorbs most. By 5 eV that cross-section has risen further, to 56. The sphere's plasmon needs ε₁ near −3.5 and a small ε₂.", "From 0.37 eV to 0.79 eV, ε₁ is negative for one polarisation and positive for another, and that is the widest of several such stretches. But to count as hyperbolic it has to be larger in size than ε₂ in both, and no such range is 0.05 eV wide. Within that stretch it comes nearest at 0.56 eV, where ε is −22 + 25i across c and 15 + 19i along c.", "The remaining notes are on the crystal's structure and ground state.", "The crystal lies 64 meV per atom above another structure of this formula, one from our own calculations in space group Cmmm."]}, "run_times": {"this_property": ["r²SCAN single point with independent-particle optics (10 atoms, 448 k-points, 107 bands, k·p interpolation between the k-points): 57 s on 4 vCPUs (Intel Xeon)."]}}